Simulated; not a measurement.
{"formula": "Ti6BAs2", "space_group": "P-62m", "property": "Bader charges", "method": {"name": "r²SCAN, with Bader's analysis of the density", "program": "our DFT code", "known_error": "In our tests on over 100 crystals, our DFT code's and VASP's mean charges of an element differed by 0.01 e in the median, and by about 0.3 e at most, in perchlorates, where our DFT code's match a calculation with all the electrons."}, "notes": ["A Bader charge is not an oxidation state: in a salt it's usually smaller, and in an alloy it also counts how the atoms share the space.", "Our own script averages the atoms' charges, and gives any maximum of the density on a bond between two like atoms of a non-metal or metalloid to those atoms.", "Electrons between the atoms, as in an electride, count as an atom's unless the density has a maximum there."], "values": {"mean_charges_e": {"Ti": 1.02, "B": -2.24, "As": -1.94}, "mean_basin_volumes_Å3": {"Ti": 11.7, "B": 16.1, "As": 23.2}}, "structure": {"cell": {"a": 6.692, "c": 3.43}, "sites": [["Ti", "3f", 0.397, 0, 0], ["Ti", "3g", 0.7653, 0, 0.5], ["B", "1a", 0, 0, 0], ["As", "2d", "1/3", "2/3", 0.5]], "relaxed_in": "r²SCAN", "starting_structure": "a calculated one from the Open Quantum Materials Database"}, "ground_state": {"method": "r²SCAN", "program": "our DFT code", "energy_above_hull_meV_per_atom": 0, "magnetic_order": "none"}, "run_times": {"this_property": ["Our DFT code, r²SCAN single point with Bader charges (9 atoms, 896 k-points): 58 s on 4 vCPUs (AMD EPYC)."]}}